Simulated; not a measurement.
{"material": "amorphous SiO₂/largely crystalline HfO₂ with an oxide layer of 50% Nb and 50% Ti", "family": "dipole layers between amorphous silica and largely crystalline hafnia", "design": {"dopant": "Nb", "codopant": "Ti", "share": 50}, "added_cations_1e14_per_cm2": {"Nb": 3.63, "Ti": 3.63}, "method": "Learned potentials made this structure. NEP89 quenched the two films, and PET-MAD relaxed them, and then, with every mass set to 25 u, melted the middle of the stack at 5000 K, held it at 3200 K for 4.5 ps, cooled it to 1400 K in 9 ps and then to 100 K, and relaxed it. r²SCAN at 500 eV (PAW, Γ point, dipole correction) then relaxed it for up to 12 steps, towards 0.12 eV/Å. Atoms tagged 0 stayed where the potentials put them, and those tagged 2 moved as one body. The undoped stacks' and crystalline oxides' values were calculated beforehand in the DFT code, with the same PAW files. A threshold shift is the vacuum step of a blank, which is the same stack with a layer of HfO₂, less this stack's.", "check_against_measurements": "This method missed its check: for six elements, differences between mean shifts were 0.32 V off, where 0.25 was allowed and predicting no change gives 0.44. That supports a large change's direction, and not its size. The other quantities are unchecked. No measured shift was compared for Nb. Measured with Ti alone, in other stacks: about +0.25 V for 1 nm of its oxide (Maeng et al., Applied Physics Letters 96, 082905, 2010).", "limits": "There is no silicon channel, gate metal or fixed charge, and the layer was put at the interface by hand. The potentials have no explicit long-range electrostatics. PET-MAD's energies favour large dipoles more than r²SCAN's do, so it probably exaggerates differences between layers. The slab's free faces can set its gap. The melt's height is fixed by an assumed volume for each oxide, which the added thickness mostly repeats.", "note": "This is one small glass. Its step scatters from glass to glass by 0.6 to 1.2 V, depending on the layer, so only the mean of many is a prediction. A state's shares are as the DFT code divides it among the atoms, and another division would give other shares.", "zero_of_the_shifts": "The blank only adds HfO₂ to HfO₂, which should shift nothing, yet its vacuum step lies 0.26 ± 0.05 V from that of the stack with no layer, for an unknown cause. So the zero of these shifts is unsure by about that much, and those from the blank were mostly more negative than the measured ones. This layer's mean shift is negative from the blank and positive from the stack with no layer, so the calculation doesn't show which way it moves a threshold.", "threshold_shift_of_all_cells_V": {"mean": -0.101, "standard_error": 0.06, "cells": 127, "mean_from_the_stack_with_no_layer": 0.162}, "r2SCAN": {"vacuum_step_hafnia_less_silica_eV": -0.392, "slab_gap_eV": 2.599, "highest_filled_state_shares": {"Si": 0.0, "O": 0.92, "Hf": 0.05, "Ti": 0.03, "Nb": 0.0}, "lowest_empty_state_shares": {"Si": 0.01, "O": 0.27, "Hf": 0.02, "Ti": 0.34, "Nb": 0.36}, "threshold_shift_V": -0.57, "largest_force_left_eV_per_angstrom": 0.078, "dopants": {"Nb": {"effective_coordination_number": 4.7, "oxygen_bond_angstrom": 1.925, "share_of_its_oxygens_on_Si": 0.24, "share_of_its_oxygens_on_Hf": 0.57}, "Ti": {"effective_coordination_number": 4.36, "oxygen_bond_angstrom": 1.873, "share_of_its_oxygens_on_Si": 0.24, "share_of_its_oxygens_on_Hf": 0.53}}, "Si_O_Si_bridges": 44, "oxygens_on_one_Si": 8, "O_O_bonds": 0}, "structure_from_the_learned_potentials": {"cell_angstrom": [10.5, 10.5, 29.0], "elements": "Si O Si O O Si Si O Si O O O O Si O Si O O O O Si O Si O O Si Si Si O O O O Si O O Si O O O Si O O O Si O Si O O O O O O O Si Si O O O O O O O Si Si Si O Si O O Si O O Hf Hf Hf Hf Hf O O O Hf Hf O Hf Hf O O O O O O Hf O O O O O O Hf Hf O Hf O O O O O O Hf O O O Hf O Hf O Hf Hf O O O O O Hf O Hf O O O O O Hf Hf O Hf Hf O O O O O O O O Ti Ti Ti O O O O O Nb Nb O O O O O O O O Nb O Ti O O O Nb O", "tags": "11110010100100000000010111100001010100101010001010110011000111111111001122212222211122112112121211111212111212122212112122121212122112212111212211111111111111111111111111", "positions_angstrom": [[7.915, 5.158, 8.696], [3.567, 6.025, 11.265], [0.888, 3.865, 12.265], [7.712, 8.971, 11.543], [0.617, 8.298, 5.593], [5.634, 7.336, 8.273], [5.109, 6.484, 11.139], [6.863, 6.361, 8.723], [9.238, 9.592, 11.562], [8.092, 10.269, 7.669], [0.619, 5.64, 5.729], [5.074, 7.492, 9.801], [3.835, 1.949, 5.103], [0.667, 4.243, 6.559], [4.625, 6.351, 7.447], [8.202, 0.136, 6.075], [4.425, 3.103, 7.344], [7.179, 9.641, 5.263], [0.771, 4.534, 8.157], [8.822, 2.155, 8.303], [4.677, 1.736, 8.182], [5.998, 5.129, 11.382], [8.435, 2.931, 6.936], [1.596, 6.797, 12.872], [6.413, 4.529, 14.976], [2.298, 7.019, 11.433], [2.36, 2.01, 10.381], [1.352, 7.004, 6.189], [7.817, 1.752, 5.952], [5.42, 7.312, 5.101], [9.778, 3.491, 6.236], [10.116, 9.93, 10.197], [3.579, 0.453, 5.746], [5.846, 2.52, 10.961], [2.006, 3.444, 6.126], [3.273, 9.939, 10.833], [9.753, 10.49, 5.594], [1.272, 7.04, 7.822], [2.672, 0.815, 11.498], [5.799, 8.831, 5.668], [2.363, 9.686, 9.516], [2.869, 7.014, 5.64], [1.97, 3.419, 11.094], [7.788, 0.97, 8.718], [6.238, 1.427, 8.506], [0.658, 9.84, 6.091], [7.843, 4.169, 9.978], [2.009, 0.063, 5.536], [10.026, 8.403, 12.321], [0.725, 9.852, 7.7], [7.579, 0.651, 10.304], [4.888, 10.308, 10.576], [3.978, 0.544, 7.324], [3.627, 3.347, 5.948], [9.056, 2.104, 12.892], [1.124, 1.45, 9.453], [5.976, 8.555, 7.26], [4.214, 4.76, 5.35], [7.401, 4.099, 7.459], [7.551, 0.293, 16.23], [9.37, 5.954, 8.795], [3.715, 2.032, 9.477], [6.885, 3.766, 11.212], [0.526, 6.019, 8.849], [6.072, 0.91, 11.019], [2.978, 8.537, 11.601], [0.9, 10.346, 9.221], [7.885, 3.092, 12.338], [4.566, 9.791, 5.185], [4.319, 6.324, 5.845], [6.203, 0.482, 12.582], [1.213, 6.578, 10.246], [6.917, 4.311, 22.367], [9.504, 2.558, 23.466], [4.254, 9.56, 23.458], [2.696, 4.097, 18.496], [9.506, 9.558, 23.463], [8.357, 0.811, 23.891], [5.508, 6.059, 21.882], [2.786, 6.06, 22.078], [1.67, 4.311, 22.369], [5.752, 6.014, 19.682], [6.25, 5.582, 17.778], [0.018, 2.406, 19.786], [9.503, 6.057, 23.465], [5.548, 4.314, 23.842], [6.426, 9.669, 18.135], [1.411, 4.15, 20.267], [0.298, 7.813, 23.832], [4.328, 7.493, 19.395], [1.257, 2.534, 18.103], [1.67, 7.811, 22.362], [8.67, 4.883, 16.195], [8.356, 4.311, 23.893], [0.036, 6.531, 14.758], [0.297, 4.306, 23.839], [2.325, 7.466, 16.038], [1.284, 0.852, 20.187], [2.666, 7.993, 18.206], [10.024, 3.831, 17.084], [3.61, 9.882, 19.029], [6.919, 7.806, 22.363], [4.326, 4.501, 19.646], [2.783, 2.563, 22.082], [6.441, 0.818, 20.131], [3.653, 2.131, 19.107], [2.195, 6.036, 18.588], [0.259, 2.553, 21.883], [5.449, 2.718, 19.818], [8.038, 6.057, 22.072], [6.687, 7.766, 20.269], [5.505, 2.569, 21.882], [6.921, 0.811, 22.364], [2.783, 9.561, 22.07], [10.441, 9.46, 19.792], [5.546, 0.812, 23.83], [7.818, 0.777, 18.423], [5.373, 9.257, 19.779], [8.357, 7.804, 23.891], [9.888, 4.559, 18.868], [8.033, 2.562, 22.077], [3.107, 7.814, 23.889], [9.107, 9.603, 18.139], [4.254, 2.562, 23.468], [9.55, 7.717, 20.114], [1.668, 0.81, 22.364], [3.116, 0.772, 16.586], [3.107, 0.809, 23.889], [0.165, 7.258, 17.783], [0.256, 9.562, 21.878], [5.548, 7.811, 23.835], [6.392, 8.965, 16.227], [5.808, 3.978, 16.796], [3.106, 4.314, 23.899], [4.256, 6.061, 23.468], [0.329, 6.262, 19.686], [5.506, 9.556, 21.875], [4.481, 8.332, 16.898], [6.422, 2.442, 18.012], [6.765, 4.262, 20.283], [0.263, 6.056, 21.885], [9.203, 0.793, 19.992], [0.297, 0.806, 23.837], [8.03, 9.558, 22.081], [10.12, 6.678, 12.979], [4.027, 7.678, 15.23], [9.743, 8.458, 16.885], [3.64, 5.997, 14.542], [1.578, 7.985, 20.143], [9.013, 1.997, 14.513], [9.218, 2.188, 17.874], [4.97, 9.199, 14.429], [1.806, 5.7, 14.925], [2.507, 0.774, 18.195], [5.95, 7.109, 15.286], [1.26, 9.647, 18.081], [3.917, 3.984, 16.901], [1.595, 4.204, 13.688], [8.256, 6.355, 13.508], [5.55, 7.492, 12.332], [10.334, 5.085, 12.005], [9.066, 0.425, 12.609], [7.538, 6.018, 15.162], [7.592, 9.174, 14.285], [8.744, 0.16, 14.852], [10.49, 2.521, 12.343], [10.083, 9.748, 15.498], [8.083, 7.71, 16.412], [6.33, 9.101, 12.926], [1.305, 4.632, 16.413]]}, "structure_after_r2SCAN": {"cell_angstrom": [10.5, 10.5, 29.0], "elements": "Si O Si O O Si Si O Si O O O O Si O Si O O O O Si O Si O O Si Si Si O O O O Si O O Si O O O Si O O O Si O Si O O O O O O O Si Si O O O O O O O Si Si Si O Si O O Si O O Hf Hf Hf Hf Hf O O O Hf Hf O Hf Hf O O O O O O Hf O O O O O O Hf Hf O Hf O O O O O O Hf O O O Hf O Hf O Hf Hf O O O O O Hf O Hf O O O O O Hf Hf O Hf Hf O O O O O O O O Ti Ti Ti O O O O O Nb Nb O O O O O O O O Nb O Ti O O O Nb O", "tags": "11110010100100000000010111100001010100101010001010110011000111111111001122212222211122112112121211111212111212122212112122121212122112212111212211111111111111111111111111", "positions_angstrom": [[7.918, 5.148, 8.713], [3.648, 5.932, 11.163], [0.951, 3.758, 12.199], [7.874, 8.798, 11.435], [0.617, 8.298, 5.593], [5.634, 7.336, 8.273], [5.188, 6.394, 11.099], [6.863, 6.361, 8.723], [9.389, 9.412, 11.524], [8.092, 10.269, 7.669], [0.619, 5.64, 5.729], [5.105, 7.482, 9.804], [3.835, 1.949, 5.103], [0.667, 4.243, 6.559], [4.625, 6.351, 7.447], [8.202, 0.136, 6.075], [4.425, 3.103, 7.344], [7.179, 9.641, 5.263], [0.771, 4.534, 8.157], [8.822, 2.155, 8.303], [4.677, 1.736, 8.182], [6.062, 5.034, 11.386], [8.435, 2.931, 6.936], [1.798, 6.625, 12.863], [6.835, 4.024, 14.878], [2.391, 6.924, 11.392], [2.419, 1.929, 10.388], [1.352, 7.004, 6.189], [7.817, 1.752, 5.952], [5.42, 7.312, 5.101], [9.778, 3.491, 6.236], [10.243, 9.779, 10.175], [3.579, 0.453, 5.746], [5.907, 2.421, 11.037], [2.006, 3.444, 6.126], [3.346, 9.855, 10.812], [9.753, 10.49, 5.594], [1.272, 7.04, 7.822], [2.723, 0.719, 11.482], [5.799, 8.831, 5.668], [2.464, 9.631, 9.467], [2.869, 7.014, 5.64], [2.063, 3.351, 11.061], [7.788, 0.97, 8.718], [6.238, 1.427, 8.506], [0.658, 9.84, 6.091], [7.865, 4.121, 9.972], [2.009, 0.063, 5.536], [10.192, 8.258, 12.32], [0.725, 9.852, 7.7], [7.616, 0.591, 10.283], [4.95, 10.25, 10.582], [3.978, 0.544, 7.324], [3.627, 3.347, 5.948], [9.177, 1.936, 12.852], [1.183, 1.378, 9.458], [5.976, 8.555, 7.26], [4.214, 4.76, 5.35], [7.401, 4.099, 7.459], [7.944, -0.125, 16.132], [9.374, 5.949, 8.814], [3.77, 1.998, 9.497], [6.963, 3.666, 11.238], [0.534, 6.011, 8.854], [6.144, 0.812, 11.057], [3.025, 8.455, 11.567], [0.988, 10.277, 9.216], [7.998, 2.941, 12.316], [4.566, 9.791, 5.185], [4.319, 6.324, 5.845], [6.347, 0.29, 12.585], [1.266, 6.549, 10.228], [7.445, 3.746, 22.202], [10.033, 1.993, 23.301], [4.782, 8.995, 23.294], [3.189, 3.58, 18.352], [10.035, 8.993, 23.298], [8.886, 0.246, 23.726], [6.036, 5.494, 21.718], [3.314, 5.495, 21.913], [2.199, 3.746, 22.205], [6.301, 5.463, 19.5], [6.758, 5.044, 17.539], [0.547, 1.854, 19.618], [10.032, 5.492, 23.3], [6.076, 3.749, 23.677], [6.956, 9.119, 18.021], [1.916, 3.58, 20.097], [0.826, 7.248, 23.667], [4.856, 6.937, 19.273], [1.765, 2.01, 17.9], [2.199, 7.246, 22.197], [9.188, 4.449, 16.033], [8.884, 3.746, 23.729], [0.339, 6.494, 14.824], [0.825, 3.741, 23.675], [2.743, 7.12, 15.979], [1.811, 0.323, 20.015], [3.18, 7.486, 18.138], [10.489, 3.304, 16.904], [4.138, 9.356, 18.931], [7.448, 7.241, 22.199], [4.87, 3.966, 19.419], [3.312, 1.998, 21.917], [6.97, 0.274, 19.985], [4.148, 1.617, 18.977], [2.676, 5.519, 18.446], [0.787, 1.988, 21.719], [5.957, 2.164, 19.67], [8.566, 5.492, 21.907], [7.222, 7.198, 20.097], [6.033, 2.004, 21.717], [7.449, 0.246, 22.199], [3.312, 8.996, 21.905], [10.936, 8.908, 19.604], [6.075, 0.247, 23.666], [8.336, 0.237, 18.291], [5.897, 8.698, 19.647], [8.886, 7.239, 23.726], [10.393, 4.046, 18.677], [8.561, 1.998, 21.912], [3.635, 7.25, 23.724], [9.639, 9.08, 17.91], [4.782, 1.997, 23.303], [10.05, 7.181, 19.98], [2.196, 0.246, 22.199], [3.697, 0.24, 16.459], [3.635, 0.244, 23.724], [0.602, 6.804, 17.664], [0.784, 8.997, 21.713], [6.076, 7.246, 23.67], [6.844, 8.524, 16.117], [6.22, 3.396, 16.652], [3.635, 3.749, 23.734], [4.784, 5.496, 23.303], [0.808, 5.724, 19.534], [6.035, 8.992, 21.71], [4.955, 7.807, 16.827], [6.902, 1.898, 17.865], [7.283, 3.712, 20.108], [0.791, 5.491, 21.72], [9.733, 0.225, 19.838], [0.826, 0.241, 23.673], [8.558, 8.993, 21.917], [10.329, 6.551, 13.02], [4.444, 7.288, 15.145], [10.237, 7.914, 16.616], [3.9, 5.642, 14.407], [2.077, 7.448, 19.991], [9.252, 1.751, 14.463], [9.707, 1.668, 17.742], [5.352, 8.902, 14.479], [2.087, 5.465, 14.879], [3.036, 0.249, 18.05], [6.314, 6.681, 15.133], [1.803, 9.145, 17.94], [4.336, 3.449, 16.707], [1.633, 4.036, 13.635], [8.563, 6.023, 13.509], [5.629, 7.382, 12.303], [10.468, 5.014, 11.924], [9.213, 0.257, 12.53], [7.895, 5.547, 15.159], [7.928, 8.862, 14.149], [9.11, -0.154, 14.74], [10.562, 2.405, 12.224], [10.451, 9.427, 15.325], [8.488, 7.258, 16.278], [6.554, 8.917, 12.89], [1.711, 4.281, 16.282]]}, "run_times": ["melt and quench of 2 cells with the learned potential PET-MAD, 64 runs (170 atoms): 3,146 to 6,176 s each on 4 vCPUs (AMD EPYC, Intel Xeon).", "r²SCAN relaxation, 128 runs (170 atoms): 121 to 944 s each on 16 vCPUs (AMD EPYC, Intel Xeon).", "HSE06 single point, 4 runs (170 atoms): 525 to 1,645 s each on 16 vCPUs (AMD EPYC, Intel Xeon)."]}